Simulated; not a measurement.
{"series": "surface segregation, as the strain changes (dopant: Al; its sublattice: cation sites; crystal: GaN; face: (10-10); cover: none)", "what_changes": "the strain", "about": "These values are gathered from the members' own records, and the series may have further members that aren't given here. A pair of members is compared in the methods that have both. The methods disagree on it if two put it in opposite orders, each by more than any stated margin, and it's otherwise too close to tell if one is within that margin. Signs are counted likewise. A percentage is null where the mean size is within the margin. Agreement between methods doesn't show that they're right.", "quantities": [{"quantity": "the segregation energy from a deep layer to the lowest site in the outermost layer of the atoms that it replaces, with any cover left in place, in eV", "methods_and_checks": ["Plane-wave PAW DFT on slabs in the DFT code, with no zero-point terms. The structures were relaxed with r²SCAN+rVV10, and any other method is a single point on those. This sort of step missed our check against measurements. Against 6 measured segregation enthalpies on Si(001) and Ge(001), r²SCAN+rVV10 was off by 0.29 eV on average (53% of their mean size), and too low in 4. On the same structures the error was 0.30 eV (53%) in HSE06-D3(BJ), 0.26 eV (47%) in rev-vdW-DF2, 0.28 eV (51%) in RPBE. Of 9 differences over 0.3 eV between those cases, r²SCAN+rVV10 had the right sign in 8, and was off by 0.39 eV (72%) on average. The references are all one laboratory's, from growth that may not have reached equilibrium, and no compound was checked. RPBE has no dispersion term, so can put a state that dispersion binds, as it does a large adsorbed molecule, far too high. The methods' agreement is therefore also counted without it. "], "members": [{"member": "strained by −3.0% in its plane", "r²SCAN+rVV10": 0.36, "HSE06-D3(BJ)": 0.39, "rev-vdW-DF2": 0.4, "RPBE": 0.44, "ωB97M-V": 0.33}, {"member": "none", "r²SCAN+rVV10": 0.34, "HSE06-D3(BJ)": 0.37, "rev-vdW-DF2": 0.38, "RPBE": 0.42, "ωB97M-V": 0.32}, {"member": "strained by +3.0% in its plane", "r²SCAN+rVV10": 0.33, "HSE06-D3(BJ)": 0.35, "rev-vdW-DF2": 0.36, "RPBE": 0.39, "ωB97M-V": 0.31}], "agreement": {"margin": 0.03, "all methods but RPBE": {"on_each_member's_sign": {"agree": 3, "disagree": 0}, "on_each_pair's_order": {"agree": 0, "disagree": 0, "too_close_to_tell": 3}}, "all methods": {"on_each_member's_sign": {"agree": 3, "disagree": 0}, "on_each_pair's_order": {"agree": 0, "disagree": 0, "too_close_to_tell": 3}}, "HSE06-D3(BJ) against r²SCAN+rVV10": {"on_each_member's_sign": {"agree": 3, "disagree": 0}, "on_each_pair's_order": {"agree": 0, "disagree": 0, "too_close_to_tell": 3}, "mean_difference": 0.0267, "mean_absolute_difference_as_percent_of_the_mean_size": 7.8, "mean_absolute_difference_in_changes_between_members_as_percent_of_their_mean_size": null}, "rev-vdW-DF2 against r²SCAN+rVV10": {"on_each_member's_sign": {"agree": 3, "disagree": 0}, "on_each_pair's_order": {"agree": 0, "disagree": 0, "too_close_to_tell": 3}, "mean_difference": 0.0367, "mean_absolute_difference_as_percent_of_the_mean_size": 10.7, "mean_absolute_difference_in_changes_between_members_as_percent_of_their_mean_size": null}, "ωB97M-V against r²SCAN+rVV10": {"on_each_member's_sign": {"agree": 3, "disagree": 0}, "on_each_pair's_order": {"agree": 0, "disagree": 0, "too_close_to_tell": 3}, "mean_difference": -0.0233, "mean_absolute_difference_as_percent_of_the_mean_size": 6.8, "mean_absolute_difference_in_changes_between_members_as_percent_of_their_mean_size": null}, "RPBE against r²SCAN+rVV10": {"on_each_member's_sign": {"agree": 3, "disagree": 0}, "on_each_pair's_order": {"agree": 0, "disagree": 0, "too_close_to_tell": 3}, "mean_difference": 0.0733, "mean_absolute_difference_as_percent_of_the_mean_size": 21.4, "mean_absolute_difference_in_changes_between_members_as_percent_of_their_mean_size": null}}}, {"quantity": "the segregation energy from a deep layer to the lowest site in the second outermost layer of the atoms that it replaces, with any cover left in place, in eV", "methods_and_checks": ["Plane-wave PAW DFT on slabs in the DFT code, with no zero-point terms. The structures were relaxed with r²SCAN+rVV10, and any other method is a single point on those. This sort of step missed our check against measurements. Against 6 measured segregation enthalpies on Si(001) and Ge(001), r²SCAN+rVV10 was off by 0.29 eV on average (53% of their mean size), and too low in 4. On the same structures the error was 0.30 eV (53%) in HSE06-D3(BJ), 0.26 eV (47%) in rev-vdW-DF2, 0.28 eV (51%) in RPBE. Of 9 differences over 0.3 eV between those cases, r²SCAN+rVV10 had the right sign in 8, and was off by 0.39 eV (72%) on average. The references are all one laboratory's, from growth that may not have reached equilibrium, and no compound was checked. RPBE has no dispersion term, so can put a state that dispersion binds, as it does a large adsorbed molecule, far too high. The methods' agreement is therefore also counted without it. "], "members": [{"member": "strained by −3.0% in its plane", "r²SCAN+rVV10": -0.07, "HSE06-D3(BJ)": -0.07, "rev-vdW-DF2": -0.05, "RPBE": -0.02, "ωB97M-V": -0.09}, {"member": "none", "r²SCAN+rVV10": -0.1, "HSE06-D3(BJ)": -0.09, "rev-vdW-DF2": -0.08, "RPBE": -0.06, "ωB97M-V": -0.1}, {"member": "strained by +3.0% in its plane", "r²SCAN+rVV10": -0.11, "HSE06-D3(BJ)": -0.09, "rev-vdW-DF2": -0.1, "RPBE": -0.07, "ωB97M-V": -0.1}], "agreement": {"margin": 0.03, "all methods but RPBE": {"on_each_member's_sign": {"agree": 3, "disagree": 0}, "on_each_pair's_order": {"agree": 0, "disagree": 0, "too_close_to_tell": 3}}, "all methods": {"on_each_member's_sign": {"agree": 2, "disagree": 0, "too_close_to_tell": 1}, "on_each_pair's_order": {"agree": 0, "disagree": 0, "too_close_to_tell": 3}}, "HSE06-D3(BJ) against r²SCAN+rVV10": {"on_each_member's_sign": {"agree": 3, "disagree": 0}, "on_each_pair's_order": {"agree": 0, "disagree": 0, "too_close_to_tell": 3}, "mean_difference": 0.01, "mean_absolute_difference_as_percent_of_the_mean_size": 10.7, "mean_absolute_difference_in_changes_between_members_as_percent_of_their_mean_size": null}, "rev-vdW-DF2 against r²SCAN+rVV10": {"on_each_member's_sign": {"agree": 3, "disagree": 0}, "on_each_pair's_order": {"agree": 1, "disagree": 0, "too_close_to_tell": 2}, "mean_difference": 0.0167, "mean_absolute_difference_as_percent_of_the_mean_size": 17.9, "mean_absolute_difference_in_changes_between_members_as_percent_of_their_mean_size": null}, "ωB97M-V against r²SCAN+rVV10": {"on_each_member's_sign": {"agree": 3, "disagree": 0}, "on_each_pair's_order": {"agree": 0, "disagree": 0, "too_close_to_tell": 3}, "mean_difference": -0.00333, "mean_absolute_difference_as_percent_of_the_mean_size": 10.7, "mean_absolute_difference_in_changes_between_members_as_percent_of_their_mean_size": null}, "RPBE against r²SCAN+rVV10": {"on_each_member's_sign": {"agree": 2, "disagree": 0, "too_close_to_tell": 1}, "on_each_pair's_order": {"agree": 1, "disagree": 0, "too_close_to_tell": 2}, "mean_difference": 0.0433, "mean_absolute_difference_as_percent_of_the_mean_size": 46.4, "mean_absolute_difference_in_changes_between_members_as_percent_of_their_mean_size": null}}}]}